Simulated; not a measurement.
{"material": "CaSnO₃/LaAl₀.₅In₀.₅O₃ on SrTiO₃(001)", "family": "junctions of perovskite oxides", "design": {"substrate": "SrTiO3", "face": "001", "first": "CaSnO3", "second": "LaAl0.5In0.5O3"}, "junction": "CaSnO₃/LaAl₀.₅In₀.₅O₃ on SrTiO₃(001)", "structure": "perovskite", "substrate": "SrTiO₃", "face": "(001)", "method": {"program": "dft", "version": "0.2.0 for most permittivities and relaxations of superlattices", "settings": "PAW at 520 eV. Each layer is relaxed in r²SCAN as a strained bulk crystal. Its band edges are those of a dielectric-dependent hybrid, which is PBE0 with its share of exact exchange set once to the inverse of the layer's electronic permittivity in r²SCAN. r²SCAN adds the shifts from a finer k-mesh and from spin–orbit coupling. The potentials at the atoms of an r²SCAN superlattice line up the two layers, whose middles are held while the interfaces relax, and the barriers are the mean of its two interfaces'."}, "check_against_measurements": {"summary": "The barrier for holes was compared with five measured junctions (Schafranek et al., 2011; Treske et al., 2015; Baniecki et al., 2017; Kim et al., 2019; Hoffmann et al., 2026), which are too few for a verdict. Two of the five are photoemission values that their authors think 0.3 and 0.4 eV too small, and two more junctions were left out since laboratories disagree. Its mean error was 0.58 eV in a value, more than the measured values' mean size of 0.34 eV, and 0.43 eV in a change between two junctions, which beats predicting no change (0.73 eV) only through one of the five. Two barriers calculated as 1.1 eV were measured as 0.16 and 0.30 eV, and one calculated as −0.54 eV as 0.15 eV. HSE06, which hadn't been chosen beforehand, did better on the same five, with 0.37 eV in a value and 0.16 eV in a change. The barrier for electrons did worse than predicting no change, with a mean error of 1.2 eV on six junctions, whose values were derived from valence offsets and gaps, or from tunnelling fits that their authors call underestimates (Kim et al., 2017 and 2019; Cho et al., 2021). Alloys and the gaps are unchecked.", "properties": {"barrier for holes": {"bar": "missed, with too few cases, an error in a change of 0.43 eV, against a bar of 0.35 and 0.73 for predicting no change, and an error in a value of 0.58 eV, against a bar of 0.17", "least_change_taken_as_resolved": "0.75 eV"}}, "failed": {"barrier for electrons": "an error in a change of 0.83 eV, against a bar of 0.13 and 0.27 for predicting no change"}}, "warnings": "An alloy is one small ordered cell, the interfaces are undoped, and the atoms don't vibrate. Whether a layer could be grown, or would relax its strain, separate or take another structure, is untested. Each bulk layer keeps a centre of inversion, so a ferroelectric is calculated unpolarised. The superlattice's free planes can polarise. In five junctions with a titanate, barring their moves in the plane changed the r²SCAN line-up by up to 0.05 eV. Relaxed in the DFT code's r²SCAN, eleven alloys' lattice constants lay from 0.1% below to 0.8% above the interpolated ones, so an alloy's strains can be out by that much. Two B cations in equal amounts are in rock-salt order, whose gap may be far from a random alloy's. The layers share an AO plane at one interface and a BO₂ plane at the other, and the barriers are the mean of the two. Those planes leave no charge even where the cations' valences differ, so any electron gas is left out.", "definitions": "The barrier for electrons is the second layer's conduction edge less the first's, and that for holes is the first's valence edge less the second's. Of the four methods, the last is the result, and the only one that the check against measurements speaks of. The substrate only sets the lattice in the plane. Strain is positive under tension, against a lattice that in an alloy is interpolated linearly between calculated ones.", "barriers_from_the_first_layer_into_the_second_eV": {"r²SCAN": {"electrons": 1.853, "holes": -0.361}, "HSE06": {"electrons": 1.932, "holes": -0.413}, "dielectric-dependent hybrid": {"electrons": 1.848, "holes": -0.602}, "that hybrid with spin–orbit coupling": {"electrons": 1.85, "holes": -0.608}}, "calculated_alignment": "staggered (type II)", "layers": [{"material": "CaSnO₃", "is_an_ordered_model_of_an_alloy": false, "strains_along_the_cell_vectors_in_the_plane_percent": [-1.23, -1.23], "principal_strains_in_the_plane_percent": [-1.23, -1.23], "strain_along_the_growth_percent": 0.82, "mean_bonds_A": {"Sn–O": 2.053}, "mean_B_O_B_angles_degrees": {"in the plane": 146.3, "across the plane": 147.1}, "electronic_permittivity_r2scan": 3.89, "share_of_exact_exchange": 0.257, "orbitals_of_the_edges_r2scan": {"valence": {"O 2p": 0.989, "Sn 4d": 0.005, "Ca 3p": 0.006}, "conduction": {"O 2s": 0.253, "O 2p": 0.213, "Sn 5s": 0.388, "Ca 3s": 0.007, "Ca 4s": 0.139}}, "gap_eV": {"r²SCAN": 3.435, "HSE06": 4.385, "dielectric-dependent hybrid": 5.185, "that hybrid with spin–orbit coupling": 5.189}, "structure_before_relaxing_A": {"symbols": ["O", "O", "O", "O", "O", "O", "O", "O", "O", "O", "O", "O", "Sn", "Sn", "Sn", "Sn", "Ca", "Ca", "Ca", "Ca"], "cell": [[5.524, 0.0, 0.0], [0.0, 5.524, 0.0], [0.0, 0.0, 7.968127]], "positions": [[1.2429, 1.5191, -0.199221], [4.0049, 1.2429, 0.199221], [1.5191, 4.2811, -0.199221], [4.2811, 4.0049, 0.199221], [0.276176, 0.0, 1.992032], [2.485824, 2.762, 1.992032], [1.2429, 1.5191, 4.183284], [4.0049, 1.2429, 3.784843], [1.5191, 4.2811, 4.183284], [4.2811, 4.0049, 3.784843], [-0.276176, 0.0, 5.976095], [3.038176, 2.762, 5.976095], [0.0, 0.0, 0.0], [2.762, 2.762, 0.0], [0.0, 0.0, 3.984064], [2.762, 2.762, 3.984064], [2.762, 0.0, 1.992032], [0.0, 2.762, 1.992032], [2.762, 0.0, 5.976095], [0.0, 2.762, 5.976095]]}, "structure_after_relaxing_A": {"symbols": ["O", "O", "O", "O", "O", "O", "O", "O", "O", "O", "O", "O", "Sn", "Sn", "Sn", "Sn", "Ca", "Ca", "Ca", "Ca"], "cell": [[5.524, 0.0, 0.0], [0.0, 5.524, 0.0], [0.0, 0.0, 7.974237]], "positions": [[1.088994, 1.664017, 7.544875], [3.850994, 1.097983, 0.429362], [1.673006, 4.426017, 7.544875], [4.435006, 3.859983, 0.429362], [0.55669, 0.193987, 1.993559], [2.20531, 2.955987, 1.993559], [1.088994, 1.664017, 4.41648], [3.850994, 1.097983, 3.557757], [1.673006, 4.426017, 4.41648], [4.435006, 3.859983, 3.557757], [4.96731, -0.193987, 5.980678], [3.31869, 2.568013, 5.980678], [0.0, 0.0, 0.0], [2.762, 2.762, 0.0], [0.0, 0.0, 3.987119], [2.762, 2.762, 3.987119], [2.826311, -0.269662, 1.993559], [-0.064311, 2.492338, 1.993559], [2.697689, 0.269662, 5.980678], [0.064311, 3.031662, 5.980678]]}}, {"material": "LaAl₀.₅In₀.₅O₃", "is_an_ordered_model_of_an_alloy": true, "strains_along_the_cell_vectors_in_the_plane_percent": [-1.37, -1.37], "principal_strains_in_the_plane_percent": [-1.37, -1.37], "strain_along_the_growth_percent": 1.73, "mean_bonds_A": {"In–O": 2.138, "Al–O": 1.914}, "mean_B_O_B_angles_degrees": {"in the plane": 153.4, "across the plane": 154.6}, "electronic_permittivity_r2scan": 4.38, "share_of_exact_exchange": 0.228, "orbitals_of_the_edges_r2scan": {"valence": {"O 2p": 0.943, "In 4d": 0.014, "La 5p": 0.026, "La 5d": 0.009}, "conduction": {"O 2s": 0.235, "O 2p": 0.133, "In 5s": 0.235, "Al 3s": 0.06, "La 5s": 0.022, "La 6s": 0.174, "La 5d": 0.028, "La 4f": 0.111}}, "gap_eV": {"r²SCAN": 4.926, "HSE06": 5.904, "dielectric-dependent hybrid": 6.431, "that hybrid with spin–orbit coupling": 6.431}, "structure_before_relaxing_A": {"symbols": ["O", "O", "O", "O", "O", "O", "O", "O", "O", "O", "O", "O", "In", "Al", "Al", "In", "La", "La", "La", "La"], "cell": [[5.524, 0.0, 0.0], [0.0, 5.524, 0.0], [0.0, 0.0, 7.987064]], "positions": [[1.2429, 1.5191, -0.199677], [4.0049, 1.2429, 0.199677], [1.5191, 4.2811, -0.199677], [4.2811, 4.0049, 0.199677], [0.2762, 0.0, 1.996766], [2.4858, 2.762, 1.996766], [1.2429, 1.5191, 4.193209], [4.0049, 1.2429, 3.793855], [1.5191, 4.2811, 4.193209], [4.2811, 4.0049, 3.793855], [-0.2762, 0.0, 5.990298], [3.0382, 2.762, 5.990298], [0.0, 0.0, 0.0], [2.762, 2.762, 0.0], [0.0, 0.0, 3.993532], [2.762, 2.762, 3.993532], [2.762, 0.0, 1.996766], [0.0, 2.762, 1.996766], [2.762, 0.0, 5.990298], [0.0, 2.762, 5.990298]]}, "structure_after_relaxing_A": {"symbols": ["O", "O", "O", "O", "O", "O", "O", "O", "O", "O", "O", "O", "In", "Al", "Al", "In", "La", "La", "La", "La"], "cell": [[5.524, 0.0, 0.0], [0.0, 5.524, 0.0], [-0.094648, 0.0, 8.05768]], "positions": [[1.175088, 1.659391, 7.706714], [3.844735, 1.246842, 0.360052], [1.584616, 4.277158, 7.697628], [4.254263, 3.864609, 0.350965], [0.417791, 0.090531, 2.131065], [2.296885, 2.852531, 1.897775], [1.035411, 1.515158, 4.388892], [3.984413, 1.102609, 3.677874], [1.444939, 4.421391, 4.379805], [4.393941, 4.008842, 3.668788], [5.011561, -0.090531, 5.926615], [3.132467, 2.671469, 6.159905], [0.0, 0.0, 0.0], [2.762, 2.762, -0.0], [-0.047324, 0.0, 4.02884], [2.714676, 2.762, 4.02884], [2.788838, -0.168551, 2.00456], [-0.074162, 2.593449, 2.02428], [2.640513, 0.168551, 6.05312], [-0.020486, 2.930551, 6.0334]]}}], "superlattice": {"thicknesses_A": {"CaSnO₃": 21.9, "LaAl₀.₅In₀.₅O₃": 26.2}, "atoms_held": [1, 3, 6, 8, 11, 14, 17, 20, 23, 26, 29, 31, 34, 36, 39, 42, 45, 48, 51, 53, 56, 59, 63, 66, 70, 73, 76, 79, 82, 85, 89, 92, 95, 98, 102, 105, 108, 111, 115, 118], "structure_before_relaxing_A": {"symbols": ["O", "O", "O", "O", "O", "O", "O", "O", "O", "O", "O", "O", "O", "O", "O", "O", "O", "O", "O", "O", "O", "O", "O", "O", "O", "O", "O", "O", "O", "O", "O", "O", "O", "Sn", "Sn", "Sn", "Sn", "Sn", "Sn", "Sn", "Sn", "Sn", "Sn", "Sn", "Ca", "Ca", "Ca", "Ca", "Ca", "Ca", "Ca", "Ca", "Ca", "Ca", "Ca", "O", "O", "O", "O", "O", "O", "O", "O", "O", "O", "O", "O", "O", "O", "O", "O", "O", "O", "O", "O", "O", "O", "O", "O", "O", "O", "O", "O", "O", "O", "O", "O", "O", "O", "O", "O", "O", "O", "O", "In", "In", "In", "Al", "Al", "Al", "Al", "Al", "Al", "Al", "In", "In", "In", "La", "La", "La", "La", "La", "La", "La", "La", "La", "La", "La", "La", "La"], "cell": [[5.524, 0.0, 0.0], [0.0, 5.524, 0.0], [-0.307606, 0.0, 48.116612]], "positions": [[0.781388, 1.664017, 47.68725], [1.088994, 1.664017, 7.544875], [1.088994, 1.664017, 15.519112], [3.850994, 1.097983, 8.403599], [3.850994, 1.097983, 16.377836], [1.3654, 4.426017, 47.68725], [1.673006, 4.426017, 7.544875], [1.673006, 4.426017, 15.519112], [4.435006, 3.859983, 8.403599], [4.435006, 3.859983, 16.377836], [0.55669, 0.193987, 1.993559], [0.55669, 0.193987, 9.967796], [0.55669, 0.193987, 17.942033], [2.20531, 2.955987, 1.993559], [2.20531, 2.955987, 9.967796], [2.20531, 2.955987, 17.942033], [1.088994, 1.664017, 4.41648], [1.088994, 1.664017, 12.390717], [1.088994, 1.664017, 20.364954], [3.850994, 1.097983, 3.557757], [3.850994, 1.097983, 11.531994], [3.850994, 1.097983, 19.506231], [1.673006, 4.426017, 4.41648], [1.673006, 4.426017, 12.390717], [1.673006, 4.426017, 20.364954], [4.435006, 3.859983, 3.557757], [4.435006, 3.859983, 11.531994], [4.435006, 3.859983, 19.506231], [4.96731, 5.330013, 5.980678], [4.96731, 5.330013, 13.954915], [3.31869, 2.568013, 5.980678], [3.31869, 2.568013, 13.954915], [3.31869, 2.568013, 21.929152], [0.0, 0.0, -0.0], [0.0, 0.0, 7.974237], [0.0, 0.0, 15.948474], [2.762, 2.762, 7.974237], [2.762, 2.762, 15.948474], [0.0, 0.0, 3.987119], [0.0, 0.0, 11.961356], [0.0, 0.0, 19.935593], [2.762, 2.762, 3.987119], [2.762, 2.762, 11.961356], [2.762, 2.762, 19.935593], [2.826311, 5.254338, 1.993559], [2.826311, 5.254338, 9.967796], [2.826311, 5.254338, 17.942033], [5.459689, 2.492338, 1.993559], [5.459689, 2.492338, 9.967796], [-0.064311, 2.492338, 17.942033], [2.697689, 0.269662, 5.980678], [2.697689, 0.269662, 13.954915], [0.064311, 3.031662, 5.980678], [0.064311, 3.031662, 13.954915], [0.064311, 3.031662, 21.929152], [1.246074, 1.659391, 23.592606], [1.151426, 1.659391, 31.650286], [1.056778, 1.659391, 39.707966], [3.821073, 1.246842, 24.303624], [3.726425, 1.246842, 32.361304], [3.631777, 1.246842, 40.418984], [3.844735, 1.246842, 0.360052], [1.655602, 4.277158, 23.58352], [1.560954, 4.277158, 31.6412], [1.466306, 4.277158, 39.69888], [4.230601, 3.864609, 24.294537], [4.135953, 3.864609, 32.352217], [4.041305, 3.864609, 40.409897], [4.254263, 3.864609, 0.350965], [0.394129, 0.090531, 26.074637], [0.299481, 0.090531, 34.132317], [0.204833, 0.090531, 42.189997], [2.273223, 2.852531, 25.841347], [2.178575, 2.852531, 33.899027], [2.083927, 2.852531, 41.956707], [1.011749, 1.515158, 28.332464], [0.917101, 1.515158, 36.390144], [0.822453, 1.515158, 44.447824], [3.960751, 1.102609, 27.621446], [3.866103, 1.102609, 35.679126], [3.771455, 1.102609, 43.736806], [1.421277, 4.421391, 28.323377], [1.326629, 4.421391, 36.381057], [1.231981, 4.421391, 44.438737], [4.370279, 4.008842, 27.61236], [4.275631, 4.008842, 35.67004], [4.180983, 4.008842, 43.72772], [5.082547, 5.433469, 21.812507], [4.987899, 5.433469, 29.870187], [4.893251, 5.433469, 37.927867], [4.798603, 5.433469, 45.985547], [3.108805, 2.671469, 30.103477], [3.014157, 2.671469, 38.161157], [2.919509, 2.671469, 46.218837], [-0.023662, 0.0, 23.943572], [-0.11831, 0.0, 32.001252], [-0.212958, 0.0, 40.058932], [2.738338, 2.762, 23.943572], [2.64369, 2.762, 32.001252], [2.549042, 2.762, 40.058932], [2.762, 2.762, 0.0], [-0.070986, 0.0, 27.972412], [-0.165634, 0.0, 36.030092], [-0.260282, 0.0, 44.087772], [2.691014, 2.762, 27.972412], [2.596366, 2.762, 36.030092], [2.501718, 2.762, 44.087772], [2.765176, 5.355449, 25.948132], [2.670528, 5.355449, 34.005812], [2.57588, 5.355449, 42.063492], [-0.097824, 2.593449, 25.967852], [-0.192472, 2.593449, 34.025532], [5.23688, 2.593449, 42.083212], [2.711499, 0.168551, 21.939012], [2.616851, 0.168551, 29.996692], [2.522203, 0.168551, 38.054372], [2.427555, 0.168551, 46.112052], [-0.044148, 2.930551, 29.976972], [-0.138796, 2.930551, 38.034652], [-0.233444, 2.930551, 46.092332]]}, "structure_after_relaxing_A": {"symbols": ["O", "O", "O", "O", "O", "O", "O", "O", "O", "O", "O", "O", "O", "O", "O", "O", "O", "O", "O", "O", "O", "O", "O", "O", "O", "O", "O", "O", "O", "O", "O", "O", "O", "Sn", "Sn", "Sn", "Sn", "Sn", "Sn", "Sn", "Sn", "Sn", "Sn", "Sn", "Ca", "Ca", "Ca", "Ca", "Ca", "Ca", "Ca", "Ca", "Ca", "Ca", "Ca", "O", "O", "O", "O", "O", "O", "O", "O", "O", "O", "O", "O", "O", "O", "O", "O", "O", "O", "O", "O", "O", "O", "O", "O", "O", "O", "O", "O", "O", "O", "O", "O", "O", "O", "O", "O", "O", "O", "O", "In", "In", "In", "Al", "Al", "Al", "Al", "Al", "Al", "Al", "In", "In", "In", "La", "La", "La", "La", "La", "La", "La", "La", "La", "La", "La", "La", "La"], "cell": [[5.524, 0.0, 0.0], [0.0, 5.524, 0.0], [-0.307606, 0.0, 48.116612]], "positions": [[0.950108, 1.587969, 47.770862], [1.088994, 1.664017, 7.544875], [1.087984, 1.666697, 15.513034], [3.850994, 1.097983, 8.403599], [3.855431, 1.101573, 16.382668], [1.293395, 4.266114, 47.766643], [1.673006, 4.426017, 7.544875], [1.675867, 4.42979, 15.528239], [4.435006, 3.859983, 8.403599], [4.433636, 3.864418, 16.368902], [0.54504, 0.181821, 2.004922], [0.55669, 0.193987, 9.967796], [0.560909, 0.21163, 17.9275], [2.27059, 2.918299, 1.913613], [2.20531, 2.955987, 9.967796], [2.201906, 2.938616, 17.942194], [1.084906, 1.662924, 4.393147], [1.088994, 1.664017, 12.390717], [1.090293, 1.661468, 20.410413], [3.838391, 1.074523, 3.537223], [3.850994, 1.097983, 11.531994], [3.838087, 1.087348, 19.529668], [1.666984, 4.415654, 4.386026], [1.673006, 4.426017, 12.390717], [1.690005, 4.443426, 20.292544], [4.442859, 3.853541, 3.52416], [4.435006, 3.859983, 11.531994], [4.414717, 3.871142, 19.453006], [4.966813, 5.326535, 5.979071], [4.96731, 5.330013, 13.954915], [3.308642, 2.568638, 5.960355], [3.31869, 2.568013, 13.954915], [3.25534, 2.664561, 21.971511], [-0.000654, -0.01172, 0.065858], [0.0, 0.0, 7.974237], [-0.001189, 0.003741, 15.937449], [2.762, 2.762, 7.974237], [2.761266, 2.759671, 15.947076], [-0.010127, 0.000402, 3.990031], [0.0, 0.0, 11.961356], [0.002329, -0.008884, 19.893849], [2.760352, 2.755144, 3.93102], [2.762, 2.762, 11.961356], [2.767205, 2.759155, 19.945979], [2.8295, 5.252325, 1.926316], [2.826311, 5.254338, 9.967796], [2.828479, 5.241099, 17.934566], [5.480896, 2.537914, 1.931005], [5.459689, 2.492338, 9.967796], [-0.064928, 2.502528, 17.922037], [2.691262, 0.268034, 5.954493], [2.697689, 0.269662, 13.954915], [0.064112, 3.022987, 5.963616], [0.064311, 3.031662, 13.954915], [0.047693, 2.973155, 22.100551], [1.244574, 1.671026, 23.606825], [1.151426, 1.659391, 31.650286], [1.051702, 1.666387, 39.724659], [3.809613, 1.24313, 24.288899], [3.726425, 1.246842, 32.361304], [3.62645, 1.247282, 40.443857], [3.886777, 1.198949, 0.327537], [1.673922, 4.288153, 23.647788], [1.560954, 4.277158, 31.6412], [1.470762, 4.284205, 39.715363], [4.228311, 3.865191, 24.309932], [4.135953, 3.864609, 32.352217], [4.041924, 3.864108, 40.435233], [4.309988, 3.886335, 0.318718], [0.390609, 0.095701, 26.09092], [0.299481, 0.090531, 34.132317], [0.192156, 0.089758, 42.212819], [2.28275, 2.840548, 25.86172], [2.178575, 2.852531, 33.899027], [2.083697, 2.857232, 41.990218], [1.018316, 1.512832, 28.345482], [0.917101, 1.515158, 36.390144], [0.809085, 1.515275, 44.469586], [3.964768, 1.10103, 27.638405], [3.866103, 1.102609, 35.679126], [3.764401, 1.095874, 43.799365], [1.427705, 4.422837, 28.326171], [1.326629, 4.421391, 36.381057], [1.221119, 4.427078, 44.4704], [4.377846, 4.006307, 27.622435], [4.275631, 4.008842, 35.67004], [4.178149, 4.0136, 43.795535], [5.060078, 5.323486, 21.872338], [4.990786, 5.430742, 29.876367], [4.893251, 5.433469, 37.927867], [4.829296, 5.461022, 46.100704], [3.111325, 2.671841, 30.110667], [3.014157, 2.671469, 38.161157], [2.877231, 2.683415, 46.266255], [-0.013828, 0.002936, 23.969475], [-0.11831, 0.0, 32.001252], [-0.215947, 0.002727, 40.070099], [2.731139, 2.774008, 23.956055], [2.64369, 2.762, 32.001252], [2.547504, 2.764714, 40.074457], [2.7702, 2.742573, 0.095707], [-0.067933, 0.00184, 27.981424], [-0.165634, 0.0, 36.030092], [-0.253156, 0.001377, 44.115058], [2.697274, 2.760221, 27.981575], [2.596366, 2.762, 36.030092], [2.488923, 2.763866, 44.134481], [2.767705, 5.352283, 25.968959], [2.670528, 5.355449, 34.005812], [2.572103, 5.359293, 42.094166], [-0.088577, 2.599488, 25.963192], [-0.192472, 2.593449, 34.025532], [5.23192, 2.59888, 42.118282], [2.708193, 0.21177, 22.073622], [2.619255, 0.169277, 29.99804], [2.522203, 0.168551, 38.054372], [2.423965, 0.163223, 46.161396], [-0.042506, 2.930986, 29.974655], [-0.138796, 2.930551, 38.034652], [-0.260899, 2.908415, 46.142494]]}}, "run_times": ["r²SCAN relaxation of a strained layer in the DFT code, 4 runs (20 atoms): 25 to 47 s each on 16 vCPUs (AMD EPYC, Intel Xeon).", "r²SCAN bands and permittivity of a strained layer in the DFT code, 2 runs (20 atoms): 56 to 197 s each on 16 vCPUs (AMD EPYC, Intel Xeon).", "r²SCAN, HSE06, dielectric-dependent hybrid and spin–orbit levels of a strained layer in the DFT code, 2 runs (20 atoms): 98 to 103 s each on 16 vCPUs (AMD EPYC).", "r²SCAN relaxation of the superlattice (120 atoms): 172 s on 16 vCPUs (AMD EPYC)."]}